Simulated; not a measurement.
{"formula": "HfTa2B4", "space_group": "Immm", "property": "optical response and colour of a metal", "method": {"name": "r²SCAN", "program": "dft", "known_error": "In our tests on 21 metals, its reflectance near 633 nm missed the measured one by 4 percentage points in the median, but by 19 to 28 in copper, TiN and AuAl₂, and in an earlier test by 38 in VN."}, "notes": ["The spectrum is that of independent particles, without local fields or spin–orbit coupling. The free electrons' damping isn't calculated, but taken as 0.1 eV. The transitions between bands are smeared by 0.1 eV, and their lifetimes, which would smooth peaks and dips, are left out.", "A reflectance is a flat surface's at normal incidence, and the colour is that of its mirror reflection in daylight. They and ε are means over polarisations. The film is free-standing and has that mean ε, and the sunlight is AM1.5G. The sphere is far smaller than the wavelength, and a value for a range is a mean over photon energy.", "The lowest plasmon is taken as the first energy at which ε₁ rises through zero with an ε₂ under 2, or under 5 if that zero is sharp. The strongest peak of energy loss can lie far higher. Over 8 eV ε₁ often grazes zero, so the plasmon can be many eV wide, and another zero could have counted. Its energy hasn't been tested against measurement."], "structure": {"cell": {"a": 3.151, "b": 3.346, "c": 14.114}, "sites": [["Hf", "2a", 0, 0, 0], ["Ta", "4j", 0.5, 0, 0.1862], ["B", "4i", 0, 0, 0.4351], ["B", "4j", 0.5, 0, 0.3657]], "relaxed_in": "r²SCAN", "starting_structure": "a calculated one, made by putting other elements into a structure from the Materials Project or the Crystallography Open Database and relaxing it with the learned potential PET-OMat"}, "values": {"unscreened_plasma_energy_of_free_electrons_eV": 4.22, "least_unscreened_plasma_energy_over_polarisations_eV": 4.0, "polarisation_of_plasmon_and_onset": "along a", "lowest_plasmon_eV": 22.93, "interband_onset_eV": null, "reflectance_percent": {"450 nm": 47, "550 nm": 52, "633 nm": 53, "650 nm": 53}, "permittivity_at_633_nm": {"ε1": 2.6, "ε2": 21}, "interband_ε2": {"0.5 eV": 51, "0.75 eV": 39, "1 eV": 37, "1.25 eV": 35, "1.5 eV": 26, "2 eV": 21, "3 eV": 14, "5 eV": 10}, "colour_CIELAB": {"L*": 77, "a*": -1, "b*": 5, "C*": 5}, "sunlight_absorbed_by_an_opaque_piece_percent": 43, "daylight_through_a_10_nm_film_percent": 23, "width_of_hyperbolic_range_eV": 0.0, "absorption_of_a_small_sphere_in_water_um2_per_um3": {"400 to 700 nm": 14, "700 to 1350 nm": 4.8}, "mean_interband_ε2_from_800_to_2500_nm": 36}, "ground_state": {"method": "r²SCAN", "program": "dft", "energy_above_hull_meV_per_atom": 17, "magnetic_order": "none"}, "notes_on_the_results": {"notes": ["The free electrons' plasma energy is 4.22 eV (4.6 along a, 4.0 along b and 4.0 along c). The plasmon is given for light polarised along a, where the crystal conducts best. That polarisation's ε₁ first rises through zero at 1.97 eV, but with an ε₂ of 18 that is too damped to count as a plasmon. The lowest zero that is sharp, or has little loss, is the plasmon at 22.93 eV.", "For light polarised along a, the ε₂ of the transitions between bands is already over 1 at 0.3 eV, the lowest energy that is looked at, so no onset is given. A clear window, in which it stays under 1 just above the plasmon, is looked for only where the plasmon lies under 5 eV.", "At 633 nm, by axis, ε is −0.16 + 18i along a, 7.2 + 21i along b and 0.79 + 24i along c. Depending on the polarisation, it reflects 52% along a, 50% along b and 56% along c, a contrast of 6 points.", "The absorption of a small sphere of it in water has no strong, clear peak between 0.5 and 5 eV, but rises to 44 μm² per μm³ by 5 eV. The sphere's plasmon needs ε₁ near −3.5 and a small ε₂.", "From 5.72 eV to 8 eV, the highest that is looked at, ε₁ is negative for one polarisation and positive for another, and that is the widest of several such stretches. But to count as hyperbolic it has to be larger in size than ε₂ in both, and no such range is 0.05 eV wide. Within that stretch it comes nearest at 7.21 eV, where ε is 1.2 + 8.6i along a, −1.8 + 8.6i along b and 1.5 + 7.4i along c."]}, "run_times": {"this_property": ["r²SCAN single point with independent-particle optics (7 atoms, 800 k-points, 400-point k-mesh for the optics, 74 bands, k·p interpolation between the k-points): 48 s on 4 vCPUs (AMD EPYC)."]}}